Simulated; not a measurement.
{"material": "amorphous As₃₁Ge₂₂Te₄₇", "nominal_atomic_percent": {"As": 31.0, "Ge": 22.0, "Te": 47.0}, "how_its_cells_were_made": "A learned potential (a NEP) cooled 6 melts of about 100 atoms (starting temperature 1200 K) at 0.7 K/ps, under 0.3 GPa, and another, PET-MAD, annealed them. VASP, in r²SCAN+rVV10 without spin, then relaxed each glass's atoms and volume at 0 K. The melts were cooled under a load, which was chosen to bring six trial glasses near their measured densities. So fast a quench leaves more disorder than a real glass has, and the composition may really crystallise or unmix.", "cell": "Number 1 of 6. One cell's values scatter about the glass's.", "atoms_in_the_cell": {"As": 30, "Ge": 22, "Te": 46}, "structure": {"method": "A learned potential's quench, last relaxed in r²SCAN+rVV10 by our DFT code.", "cubic_cell_side_angstrom": 14.571, "positions_angstrom": {"As": [[1.35, 3.03, 2.23], [6.04, 0.35, 14.08], [11.97, 13.44, 1.2], [12.79, 8.26, 7.96], [13.25, 1.93, 14.01], [6.27, 3.65, 14.08], [7.52, 7.5, 3.91], [13.72, 8.36, 2.76], [3.12, 4.56, 1.31], [6.16, 6.36, 2.21], [8.88, 2.24, 2.76], [9.49, 1.62, 6.34], [6.19, 8.21, 5.89], [0.81, 4.02, 10.98], [9.26, 10.86, 2.12], [8.0, 12.99, 2.17], [2.12, 6.77, 1.52], [6.24, 9.73, 12.69], [4.27, 0.5, 12.41], [4.5, 3.9, 10.22], [12.64, 11.03, 1.24], [7.67, 1.86, 12.97], [6.33, 12.57, 0.3], [5.6, 1.47, 7.47], [9.13, 13.69, 6.6], [13.06, 14.03, 13.62], [4.39, 11.2, 11.75], [2.13, 4.05, 13.18], [7.76, 11.75, 13.06], [10.22, 14.4, 8.72]], "Ge": [[6.0, 11.43, 9.92], [0.55, 6.39, 3.42], [1.45, 5.81, 5.85], [9.26, 10.28, 14.32], [8.91, 6.82, 7.96], [12.41, 5.81, 7.65], [2.89, 9.42, 10.96], [4.32, 3.04, 12.51], [11.46, 8.98, 6.01], [1.07, 2.2, 14.45], [14.33, 9.83, 4.62], [1.64, 2.33, 8.16], [13.7, 2.29, 11.6], [1.2, 12.67, 2.37], [4.15, 7.71, 2.52], [2.92, 13.47, 6.65], [13.56, 13.48, 8.94], [2.99, 2.19, 4.66], [6.92, 13.91, 7.73], [5.46, 6.34, 10.5], [11.94, 5.28, 9.99], [7.19, 9.72, 2.83]], "Te": [[3.32, 14.23, 2.14], [2.22, 8.27, 13.2], [3.47, 3.81, 6.79], [3.72, 7.84, 5.1], [0.55, 11.14, 0.33], [11.05, 1.68, 4.24], [13.8, 4.58, 2.03], [0.72, 11.68, 8.06], [9.35, 4.68, 1.97], [5.66, 2.08, 1.56], [7.39, 13.63, 10.32], [0.93, 0.85, 5.9], [7.51, 9.37, 10.37], [9.48, 0.9, 0.1], [10.26, 4.18, 13.92], [11.06, 6.83, 13.85], [11.38, 12.24, 9.73], [2.19, 14.42, 13.89], [14.01, 4.14, 6.57], [0.53, 8.35, 6.75], [0.39, 0.1, 10.8], [4.74, 0.07, 4.79], [3.52, 7.68, 9.16], [8.43, 7.79, 14.2], [6.5, 5.98, 7.31], [11.34, 2.84, 10.62], [11.53, 7.46, 3.88], [9.8, 6.71, 10.46], [13.9, 6.14, 11.53], [4.98, 9.93, 1.38], [10.21, 5.2, 6.44], [9.08, 9.32, 6.99], [6.92, 11.85, 4.34], [6.77, 2.9, 9.45], [11.73, 10.29, 13.45], [12.3, 11.33, 5.29], [4.84, 4.42, 3.46], [0.51, 10.46, 10.54], [12.44, 0.62, 7.37], [4.6, 6.85, 13.05], [13.73, 14.23, 2.94], [5.43, 11.69, 7.4], [7.52, 2.78, 4.99], [3.65, 0.4, 8.87], [1.98, 11.14, 4.31], [10.72, 14.16, 12.4]]}}, "density": {"method": "The volume that VASP's r²SCAN+rVV10 gave after the learned potential's quench.", "known_error": "It was about 4% under the measured density in 32 chalcogenide glasses and films.", "g_per_cm3": 5.21}, "thermal_conductivity": {"method": "Calculated by the harmonic theory of Allen and Feldman, in r²SCAN+rVV10 without spin, by our plane-wave PAW DFT code. That relaxed the cell's atoms again at its volume, to 0.003 eV/Å, and found its force constants by perturbation theory, at 300 eV and Γ. They were interpolated to 4×4×4 wavevectors. The long-ranged forces of the Born charges are left out in this cell, where the filled and empty levels at that k-point, which may be a defect's, lie within 0.5 eV, and the levels there are smeared by 0.05 eV. A mode's diffusivity sums its couplings to the others by the heat flux, and we gave that sum's delta function a Gaussian's standard deviation of 0.34 meV, which is four spacings of the lower half of the modes. The modes have Bose–Einstein statistics, and the structure is frozen at every temperature. Anharmonicity, the long free paths of sound waves, any electrons' heat and a film's interfaces are left out.", "known_error": "It usually reads low, and it failed its check on changes. For about 35 chalcogenide glasses and films at room temperature, it gave a median of about 0.75 of the measured value, and 0.6 to 1.15 for eight in ten. Most bulk selenides read about 0.7, as did Ge₂Sb₂Te₅, the best-measured film, while one laboratory's films and two Te-rich glasses mostly read high. It followed the changes among bulk Ge–Ga–Se glasses, but among like tellurides it did worse than assuming none. Other temperatures are unchecked, and many such glasses soften or crystallise below 600 K.", "at_300_k_w_per_m_k": 0.13, "along_x_y_and_z_at_300_k_w_per_m_k": [0.133, 0.134, 0.124], "by_temperature_w_per_m_k": {"100 K": 0.122, "150 K": 0.127, "200 K": 0.129, "250 K": 0.13, "300 K": 0.13, "400 K": 0.131, "500 K": 0.131, "600 K": 0.131}}, "run_times": ["r²SCAN+rVV10 relaxation, perturbation theory and Allen–Feldman sums in our DFT code (98 atoms): 1,155 s on 16 vCPUs (AMD EPYC)."]}